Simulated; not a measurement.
{"formula": "Cu2MgS2", "space_group": "P-3m1", "property": "Bader charges", "method": {"name": "r²SCAN, with Bader's analysis of the density", "program": "our DFT code", "known_error": "In our tests on over 100 crystals, our DFT code's and VASP's mean charges of an element differed by 0.01 e in the median, and by about 0.3 e at most, in perchlorates, where our DFT code's match a calculation with all the electrons."}, "notes": ["A Bader charge is not an oxidation state: in a salt it's usually smaller, and in an alloy it also counts how the atoms share the space.", "Our own script averages the atoms' charges, and gives any maximum of the density on a bond between two like atoms of a non-metal or metalloid to those atoms.", "The remaining notes are on the crystal's structure and ground state.", "r²SCAN puts Cu's and Ag's filled d levels too high, so such a compound's gap is typically 0.6 to 1.1 eV too narrow, and can close."], "values": {"mean_charges_e": {"Cu": 0.47, "Mg": 1.71, "S": -1.32}, "mean_basin_volumes_Å3": {"Cu": 12.2, "Mg": 5.7, "S": 23.5}}, "structure": {"cell": {"a": 3.77, "c": 6.277}, "sites": [["Cu", "2d", "1/3", "2/3", 0.3919], ["Mg", "1a", 0, 0, 0], ["S", "2d", "1/3", "2/3", 0.7669]], "relaxed_in": "r²SCAN", "starting_structure": "a calculated one from the Open Quantum Materials Database"}, "ground_state": {"method": "r²SCAN", "program": "our DFT code", "energy_above_hull_meV_per_atom": 61, "magnetic_order": "none"}, "run_times": {"this_property": ["Our DFT code, r²SCAN single point with Bader charges (5 atoms, 576 k-points): 8 s on 4 vCPUs (AMD EPYC)."]}}